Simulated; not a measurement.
{"formula": "Mg1.238Pd0.762Si", "space_group": "Fm-3m", "property": "random alloy", "of": {"alloy": "(Mg1-xPdx)2Si", "x": 0.381}, "method": {"name": "r²SCAN on a special quasirandom cell of 63 atoms, at 0 K and without the entropy of mixing", "program": "The DFT code, and icet 4.0 for the arrangement", "known_error": "We have no test on such alloys, and in our tests on eight alloys of two metals, the mixing energy missed the measured or fitted one by 17 meV per atom on average, and by 48 in Cu–Au."}, "notes": ["The distances are means over each shared site's 4 nearest atoms in the structure that is given, and leave out any bond that the cell has formed since.", "The formation energy is relative to fcc Pd (ferromagnetic in r²SCAN, unlike the real metal; the moments lower that metal by about 10 meV per Pd atom), hcp Mg and diamond Si."], "caution": "Some of these results are doubtful; see the notes after them.", "values": {"mixing_energy_meV_per_atom": 85.6, "interaction_parameter_eV_per_shared_site": 0.545, "formation_energy_eV_per_atom": -0.276, "net_spin_moment_μB_per_atom": 0.0, "density_g_per_cm3": 4.14, "volume_Å3_per_atom": 18.63, "volume_above_vegards_law_percent": -0.8, "mean_lengths_of_the_given_structures_bonds_Å": {"Mg–Si": 2.76, "Pd–Si": 2.6}}, "structure": {"cell": {"a": 6.074}, "sites": [[{"Mg": 0.619, "Pd": 0.381}, "8c", 0.25, 0.25, 0.25], ["Si", "4a", 0, 0, 0]], "relaxed_in": "r²SCAN", "starting_structure": "one between the relaxed Mg2Si and Pd2Si, both begun in the structure of Mg2Si, which is a measured one from the Crystallography Open Database"}, "ground_state": {"method": "r²SCAN", "program": "dft", "energy_above_hull_meV_per_atom": 203}, "notes_on_the_results": {"notes": ["The cell didn't keep the structure that is given, since its atoms moved up to 1.2 Å from their sites, so its values are those of a distorted form.", "The cell has no gap in r²SCAN, so HSE06 wasn't run.", "Among measured and predicted phases the hull is of Mg4Pd4Si3 (C2/c), Mg2Si (Fm-3m) and Si, and lies 117 meV per atom below the end members in this structure, from which the mixing energy is taken.", "The mixing energy takes the end members on the cell's own k-points, and would be 85.3 meV per atom with them on their usual meshes. In our tests on small cells of metals, the k-points left errors of up to 4 meV per atom in the mixing energy.", "Neither end member was found to have moments, and the cell was started with parallel spins on Pd. Another cell, which was started without spin, gave a mixing energy of 85.6 meV per atom, at x = 0.381. No other start was tried, so a lower state may exist.", "The cell ended with next to no moment.", "The structure is the supercell's average, in Mg2Si's symmetry, and the atoms lie up to 1.17 Å from its sites. A learned potential took the relaxation's first steps, and DFT finished it."]}, "run_times": {"this_property": ["r²SCAN single point, 2 runs (3 atoms): 4 s (5×5×5 k-mesh, spin-polarised) and 4 s (9×9×9 k-mesh) on 4 vCPUs (Intel Xeon).", "r²SCAN relaxation (3 atoms, 7×7×7 k-mesh, 4 steps): 5 s on 4 vCPUs (Intel Xeon).", "r²SCAN single point with band energies, 4 runs (3 atoms, 7×7×7 k-mesh): from 2 s (bands at 8 k-points) to 6 s (bands at 17 k-points) on 4 vCPUs (Intel Xeon), summing to 16 s.", "The learned potential PET-MAD, first guess at the structure, which DFT may not use (3 atoms): 12 s on 4 vCPUs (AMD EPYC).", "r²SCAN single point, 7 runs (3 atoms): from 4 s (6×6×6 k-mesh, spin-polarised) to 24 s (2,100 k-points) on 4 vCPUs (AMD EPYC), summing to 71 s.", "r²SCAN single point, 2 runs (63 atoms, 100 k-points): 2.4 to 2.6 min each on 16 vCPUs (AMD EPYC).", "r²SCAN relaxation, 4 runs (3 atoms): from 5 s (7×7×7 k-mesh, 2 steps) to 15 s (17×17×17 k-mesh, 5 steps) on 4 vCPUs (AMD EPYC), summing to 33 s.", "r²SCAN relaxation, 3 runs (63 atoms, 48 k-points, 6 steps): from 3.7 min to 6.1 min (spin-polarised) on 16 vCPUs (AMD EPYC), summing to 16 min.", "r²SCAN single point with band energies (3 atoms, 1,024 k-points, bands at 145 k-points): 6 s on 4 vCPUs (AMD EPYC).", "The learned potential PET-OMat, relaxations of the shaken end members, with the choice of their supercell (63 atoms): 27 s on 4 vCPUs (AMD EPYC).", "icet and the learned potential PET-OMat, search for a special quasirandom structure, and its relaxation to start DFT from (63 atoms): 74 s on 4 vCPUs (AMD EPYC).", "Together these used 5.8 vCPU-hours.", "Its runs, timed or not, include those on its pure end members."]}}